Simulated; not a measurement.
{"molecule": "C6HF5", "what": "The cross section and rate for the ionisation of pentafluorobenzene by electrons, with its polarisability, in the gas", "formula": "C6HF5", "smiles": "Fc1cc(F)c(F)c(F)c1F", "about": "Each species is calculated as one molecule in vacuum, in its lowest form found. Molecules are chosen to fill series, and some have never been made.", "series": ["The ions of fluorobenzenes, in the gas"], "method": {"structure": "The lowest form found of the neutral, a singlet, from starts that the learned potential OrbMol-v2 proposed. It was relaxed in ωB97X-D3(BJ), in PySCF.", "cross_section": "The binary-encounter-Bethe (BEB) model of Kim and Rudd (Phys. Rev. A 50, 3954), a formula with no fitted constant, on the binding and kinetic energies of Hartree–Fock orbitals from PySCF 2.15.1. Those are in def2-TZVP. The level with the largest share (99%) of the orbital that ωB97X-D3(BJ)'s ion lacks is moved to ωB97M-V's vertical ionisation energy, as is any that lies above that, and the others keep Hartree–Fock's energies, which are often too deep. The rates depend strongly on those levels, so they're rougher than the peak. It's the total over all the ions that a collision gives, but leaves out excitation followed by autoionisation. Orbitals of like energies are listed together.", "on_G₀W₀'s_levels": "The same sum, on ωB97X-D3(BJ)'s orbitals in that basis, with their binding energies from PySCF's G₀W₀ (density-fitted, by analytic continuation), and with no level moved. Each estimates a band of the photoelectron spectrum, without spin–orbit coupling, though beyond about 20 eV a real band often breaks up into satellites. Levels that DFT puts deeper than 40 eV only keep DFT's energies, and are marked so. A level's make-up is Löwdin's, in the free atoms' orbitals.", "dipole_and_polarisability": "ωB97M-V without its VV10 term, in PySCF, with all electrons in x2c-TZVPPall and diffuse functions. The polarisability is the electronic part alone, from the dipole in small static fields."}, "checks_against_measurements": ["On 13 measured peak cross sections of main-group molecules (etchants, CO2 and halides of Si, Ga, Ge and Sn), BEB on Hartree–Fock's levels is off by a mean of 1.54 Å² (20.6%), and it misses the limits that were set beforehand (20% in values, 50% in their differences, and 85% of those with the right sign). Its mean signed error is -9.8%, and its largest is 3.71 Å². Its differences between related molecules are 38% off, and 10 of the 11 that are clearly not zero have the right sign. On those 13, BEB on G₀W₀'s levels is off by 22.7%, and misses the limits too. On 7 more (alcohols, oxides of nitrogen and C2H2), which are too few to judge, the two are off by 12.5% and 20.6%, or 16.1% and 19.5% with a rough value for SiMe4.", "The rates, and the cross sections away from the peak, aren't checked.", "On 240 measured photoelectron bands up to 20 eV, of 50 small closed-shell molecules with no metal (matched in order), G₀W₀ is off by a mean of 0.24 eV (1.6%) and at most 1.0 eV, which passes the limit of 3% that was set beforehand. On 58 measured first bands of closed shells, many with heavy atoms, G₀W₀ is off by a mean of 0.15 eV (1.3%) and at most 0.5 eV, which passes the limit of 3% that was set beforehand. Radicals' aren't checked.", "On 16 measured polarisabilities (of hydrides, halides, three metallocenes and OsO4), ωB97M-V is off by a mean of 0.31 Å³ (3.6%), which passes the limit of 6% that was set beforehand, as do its trends. Its mean signed error is -2.2%, and its largest is 0.93 Å³. Its differences between related molecules are 11% off, and 23 of the 23 that are clearly not zero have the right sign."], "vertical_ionisation_energy_eV": {"ωB97M-V": 9.78, "PBE0-D3(BJ)": 9.7, "r²SCAN-D4": 9.48, "B2GP-PLYP-D3(BJ)": 9.89}, "Hartree–Fock_orbitals_[binding_eV,kinetic_eV,electrons]": [[10.2, 45.8, 2, "moved to the ionisation energy"], [10.6, 40.5, 2], [14.7, 46.7, 2], [16.3, 73.0, 2], [16.4, 59.0, 2], [17.3, 76.6, 2], [18.9, 61.9, 2], [18.9, 87.7, 4], [19.5, 84.1, 4], [20.1, 76.4, 6], [20.8, 65.7, 2], [20.8, 74.9, 4], [22.2, 74.3, 4], [22.7, 57.3, 2], [25.0, 63.3, 2], [25.3, 56.4, 2], [29.3, 55.7, 4], [33.2, 47.0, 2], [45.4, 100.1, 10], [309.1, 435.9, 12], [717.0, 1013.4, 10]], "BEB_cross_section_Å²": {"10 eV": 0.0235, "12 eV": 0.398, "15 eV": 1.03, "20 eV": 2.35, "30 eV": 6.14, "50 eV": 10.7, "70 eV": 12.5, "100 eV": 13.3, "200 eV": 11.9, "500 eV": 7.74, "1000 eV": 4.89}, "its_peak": {"eV": 106, "Å²": 13.3}, "BEB_rate_coefficient_for_Maxwellian_electrons_m³_per_s": {"kT = 2 eV": {"value": 1.9e-16, "with_the_methods'_highest_and_lowest_ionisation_energies": [1.8e-16, 2.1e-16]}, "kT = 3 eV": {"value": 1.5e-15, "with_the_methods'_highest_and_lowest_ionisation_energies": [1.4e-15, 1.6e-15]}, "kT = 5 eV": {"value": 1e-14, "with_the_methods'_highest_and_lowest_ionisation_energies": [1e-14, 1.1e-14]}, "kT = 10 eV": {"value": 6.3e-14, "with_the_methods'_highest_and_lowest_ionisation_energies": [6.2e-14, 6.4e-14]}}, "on_G₀W₀'s_levels": {"G₀W₀_levels_[binding_eV,kinetic_eV,electrons,make-up]": [[9.9, 54.4, 2, "70% C 2p, 26% F 2p"], [10.2, 47.9, 2, "77% C 2p"], [13.1, 59.1, 2, "49% C 2p, 46% F 2p"], [14.2, 78.5, 2, "67% F 2p, 29% C 2p"], [14.5, 71.5, 2, "53% F 2p, 35% C 2p"], [15.1, 83.8, 2, "74% F 2p, 20% C 2p"], [16.2, 90.5, 4, "96% F 2p"], [16.7, 83.4, 4, "92% F 2p"], [16.8, 52.6, 2, "38% C 2p, 35% F 2p"], [17.4, 71.8, 4, "76% F 2p, 22% C 2p"], [18.0, 72.9, 2, "64% F 2p, 33% C 2p"], [18.1, 54.7, 2, "51% F 2p, 46% C 2p"], [18.7, 74.7, 4, "64% F 2p, 29% C 2p"], [19.8, 80.6, 2, "72% F 2p"], [20.0, 52.6, 2, "60% C 2p, 35% F 2p"], [20.3, 72.6, 2, "64% F 2p, 21% C 2p"], [22.1, 64.9, 2, "35% C 2p, 35% F 2p"], [22.3, 57.1, 2, "43% C 2p, 25% F 2p"], [25.1, 57.9, 4, "48% C 2s, 30% C 2p"], [28.3, 47.9, 2, "56% C 2s, 32% C 2p"], [38.9, 99.7, 10, "76% F 2s"], [282.7, 435.4, 12, "99% C 1s", "DFT's"], [675.1, 1012.8, 10, "100% F 1s", "DFT's"]], "BEB_cross_section_Å²": {"10 eV": 0.0125, "12 eV": 0.386, "15 eV": 1.09, "20 eV": 3.15, "30 eV": 7.9, "50 eV": 13.0, "70 eV": 15.0, "100 eV": 15.7, "200 eV": 13.9, "500 eV": 8.94, "1000 eV": 5.63}, "its_peak": {"eV": 101, "Å²": 15.7}, "BEB_rate_coefficient_for_Maxwellian_electrons_m³_per_s": {"kT = 2 eV": 2e-16, "kT = 3 eV": 1.7e-15, "kT = 5 eV": 1.3e-14, "kT = 10 eV": 7.8e-14}, "agreement": "Its first level, at 9.86 eV, is 1% above ωB97M-V's vertical ionisation energy. Its peak is 18% above that on Hartree–Fock's levels, and its rate at kT = 3 eV is 15% above theirs."}, "in_ωB97M-V": {"dipole_moment_D": 1.38, "mean_polarisability_Å³": 10.6}, "atoms_in_ωB97X-D3(BJ)_Å": "F 0.000 0.000 0.000; C 0.846 1.033 -0.016; C 0.359 2.327 0.005; C 1.262 3.374 -0.011; F 0.822 4.636 0.010; C 2.629 3.147 -0.047; F 3.490 4.164 -0.061; C 3.098 1.841 -0.070; F 4.407 1.609 -0.107; C 2.208 0.776 -0.055; F 2.667 -0.474 -0.078; H -0.706 2.516 0.034", "run_times": ["ωB97X-D3(BJ) relaxations of a neutral species, with its vibrations, and its single points in four functionals and with spin–orbit coupling, and its ions at that structure, its Hartree–Fock orbitals and its dipole in small fields, in PySCF (12 atoms): 1,502 s on 8 vCPUs (AMD EPYC).", "ωB97X-D3(BJ) single points of a neutral and its cation, with the neutral's Hartree–Fock orbitals and G0W0 levels, in PySCF (12 atoms): 120 s on 8 vCPUs (Intel Xeon)."]}